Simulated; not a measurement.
{"formula": "Rb2NaAgCl5", "space_group": "Cmc2_1", "property": "relaxed structure and formation energy", "method": {"name": "r²SCAN+rVV10", "program": "dft"}, "notes": ["A learned potential took the relaxation's first steps, and DFT finished it. No distortion of lower symmetry was looked for, except any that an order of spins or orbitals brings, so the crystal may be unstable against one.", "The hull is built from a list of measured and predicted phases of these elements, in the same method. Most of those were relaxed by a learned potential and then loosely by DFT, which in a few left the potential's cell as it was.", "In our tests the cohesive energies of 22 transition metals missed by 0.4 eV per atom on average, and a compound carries its elements' errors in proportion.", "A label such as Rb1 counts that element's sites, in the structure's order.", "The formation energy is relative to bcc Rb, bcc Na, fcc Ag and Cl₂ molecules.", "Our list of phases has no other structure of this formula, so none was compared.", "Its gap is called direct or indirect in the zone of the magnetic cell, which is twice as large as the crystal's primitive cell and folds its bands.", "Without a U, the gap in r²SCAN+rVV10 of a compound with moments on an open d shell can be several times too narrow.", "r²SCAN+rVV10 can choose the wrong magnetic order, or give one to a crystal that really has none."], "values": {"formation_energy_eV_per_atom": -1.67, "energy_above_hull_meV_per_atom": 73, "cohesive_energy_eV_per_atom": 3.06, "band_gap_eV": 0.48, "gap_is_direct": false, "least_direct_gap_eV": 0.54, "density_g_per_cm3": 3.2, "volume_Å3_per_atom": 27.59, "magnetic_order": "antiferromagnetic", "kind_of_order_is_decided_in_this_method": true, "net_moment_μB_per_formula_unit": 0.0, "dimensions_of_bonding": 3, "is_polar": true, "nearest_neighbours_Å": {"Ag–Cl": 2.47, "Na–Cl": 2.71, "Rb–Cl": 3.1}, "neighbours": {"Rb1": "8 Cl at 3.10 to 3.49 Å", "Rb2": "8 Cl (7 at 3.20 to 3.41 and 1 at 3.87 Å)", "Na": "6 Cl at 2.71 to 3.15 Å [NaCl₆ octahedron, uneven bonds, angles 80 to 102°]", "Ag": "5 Cl at 2.47 to 2.60 Å [AgCl₅ trigonal bipyramid]", "Cl1": "2 Ag at 2.60 Å, 1 Na at 2.71 Å and 2 Rb at 3.24 and 3.87 Å", "Cl2": "2 Na at 2.72 Å (102° apart) and 3 Rb (1 at 3.10 and 2 at 3.23 Å)", "Cl3": "1 Ag at 2.52 Å, 2 Na at 2.92 Å and 3 Rb (1 at 3.41 and 2 at 3.49 Å)", "Cl4": "1 Ag at 2.51 Å, 1 Na at 3.15 Å and 4 Rb (2 at 3.39 and 2 at 3.40 Å)", "Cl5": "1 Ag at 2.47 Å and 4 Rb at 3.20 Å"}, "shortest_distances_of_other_pairs_Å": {"Rb–Na": 3.9, "Na–Ag": 3.94}, "lowest_mixture_of_other_formulas": [{"formula": "RbAgCl3", "space_group": "Pm-3m", "share_of_atoms": 0.556, "formation_energy_eV_per_atom": -1.366, "structure_is_from": "the Materials Project"}, {"formula": "NaCl", "space_group": "Fm-3m", "share_of_atoms": 0.222, "formation_energy_eV_per_atom": -2.147, "structure_is_from": "the Materials Project"}, {"formula": "RbCl", "space_group": "Pm-3m", "share_of_atoms": 0.222, "formation_energy_eV_per_atom": -2.282, "structure_is_from": "the Materials Project"}], "energy_above_that_mixture_meV_per_atom": 73}, "structure": {"cell": {"a": 4.238, "b": 17.408, "c": 13.465}, "sites": [["Rb", "4a", 0, 0.1026, 0], ["Rb", "4a", 0, 0.1552, 0.3863], ["Na", "4a", 0, 0.2035, 0.6691], ["Ag", "4a", 0, 0.478, 0.245], ["Cl", "4a", 0, 0.0497, 0.6389], ["Cl", "4a", 0, 0.2775, 0.0445], ["Cl", "4a", 0, 0.3412, 0.3069], ["Cl", "4a", 0, 0.3834, 0.6953], ["Cl", "4a", 0, 0.4797, 0.9205]], "relaxed_in": "r²SCAN+rVV10", "before_relaxation": {"source": "a calculated one from the Alexandria database", "space_group": "Cmc2_1", "cell": {"a": 4.362, "b": 17.855, "c": 14.055}, "sites": [["Rb", "4a", 0, 0.1013, 0], ["Rb", "4a", 0, 0.1533, 0.3828], ["Na", "4a", 0, 0.1986, 0.6577], ["Ag", "4a", 0, 0.4777, 0.242], ["Cl", "4a", 0, 0.0464, 0.6406], ["Cl", "4a", 0, 0.2763, 0.0372], ["Cl", "4a", 0, 0.3422, 0.2958], ["Cl", "4a", 0, 0.3857, 0.6955], ["Cl", "4a", 0, 0.4823, 0.9141]]}}, "notes_on_the_results": {"notes": ["Through its 6 Cl, Na shares edges with 2 Na and 2 Ag, and a corner with 1 Ag. Through its 5 Cl, Ag shares edges with 2 Na, and corners with 1 Na and 2 Ag (Ag–Cl–Ag 109°). That count leaves out Rb.", "The RbCl in the mixture lies 5 meV per atom below its usual form, which is in space group Fm-3m (COD 9009736)."], "on_the_method": {"known_error": "On compounds with a large volume per atom in our tests, it missed measured formation enthalpies by 0.06 eV per atom and volumes by 1.7% on average. Its competing phases and elements may have used any of our builds. Put on one zero, their energies agreed within 0.13 meV per atom in nine of ten, but about one magnetic run in fifty ended in another state."}}, "run_times": {"relaxation_and_ground_state": ["The learned potential PET-MAD, first guess at the structure, which DFT may not use (18 atoms): 15 s on 4 vCPUs (AMD EPYC).", "r²SCAN+rVV10 single point (18 atoms, 20 k-points, spin-polarised): 45 s on 4 vCPUs (Intel Xeon).", "r²SCAN+rVV10 single point, 14 runs: from 10 s (18 atoms, 81 k-points, light settings) to 65 s (36 atoms, 40 k-points, spin-polarised, light settings) on 16 vCPUs (Intel Xeon), summing to 8.2 min.", "r²SCAN+rVV10 relaxation (18 atoms, 81 k-points, spin-polarised, 5 steps): 54 s on 16 vCPUs (Intel Xeon).", "r²SCAN+rVV10 single point with band energies, 2 runs (36 atoms, 48 k-points, spin-polarised): 2.5 min (bands at 25 k-points) and 3.5 min (bands at 79 k-points) on 16 vCPUs (Intel Xeon).", "Together these used 4.1 vCPU-hours."]}}